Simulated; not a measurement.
{"formula": "ZnCoF6", "space_group": "R-3", "property": "surface energy and band edges", "of": {"face": "(0 0 0 1)", "terminations": ["3 F, with Co at 1.03 Å beneath it as cut", "Zn, with 3 F at 1.15 Å beneath it as cut"]}, "method": {"name": "r²SCAN+U (U = 2.3 eV on Co) on a slab", "program": "dft"}, "notes": ["The cut breaks 14.5 Zn–F (2.01 Å) bonds per nm², for the two new faces together.", "The slab's two sides differ, so its energy and stress are their means, and any pair of numbers is in the order of the terminations.", "With a U, the d or f electrons at a face may have several states, and no other was sought.", "The slab is bare and stoichiometric. A learned potential (PET-OMat) chose its cut.", "The remaining notes are on the crystal's structure and ground state.", "In our tests on five chlorides and bromides, the gap in r²SCAN with a U was up to 1.5 eV too narrow. We have tested no fluoride, whose gap may be several eV too narrow.", "r²SCAN+U can choose the wrong magnetic order, or give one to a crystal that really has none."], "caution": "Some of these results are doubtful; see the notes after them.", "values": {"mean_surface_energy_J_per_m2": null, "ionisation_energy_eV": null, "electron_affinity_eV": null}, "structure": {"cell": {"a": 4.887, "c": 13.047}, "sites": [["Zn", "3a", 0, 0, 0], ["Co", "3b", 0, 0, 0.5], ["F", "18f", 0.0201, 0.3097, 0.5787]], "relaxed_in": "r²SCAN+U (U = 2.3 eV on Co)", "starting_structure": "a calculated one from the Materials Project", "slab": {"atoms": 48, "thickness_A": 26.1, "surface_cell": {"a": 4.89, "b": 4.89, "gamma": 120.0}}}, "ground_state": {"method": "r²SCAN+U", "program": "dft", "energy_above_hull_meV_per_atom": 0, "magnetic_order": "antiferromagnetic"}, "notes_on_the_results": {"notes": ["Those differ slightly, which adds to the error of any difference between the runs, and can by itself fail a check.", "As cut, the slab has an electric field inside, from a polar cut or from charge that passes between its sides, and it wasn't relaxed. Another termination of this face needn't have one. Such a field tilts a slab's levels, and makes its energy depend on its thickness. Its electrons may also have filled other orbitals than the crystal's, which can itself give a field. So its figures are unreliable, and none is given as a value."], "on_the_method": {"known_error": "None applies, since it gives no value."}}, "run_times": {"this_property": ["The learned potential PET-OMat, first guess at the structure, which DFT may not use (16 atoms): 10 s on 4 vCPUs (AMD EPYC).", "The learned potential PET-OMat, screening and relaxations of candidate slabs, 4 runs: from 88 s (at most 96 atoms, 1 face) to 6.9 min (at most 96 atoms, 11 faces) on 16 vCPUs (AMD EPYC), summing to 14 min.", "r²SCAN+U relaxation in a fixed cell, 9 runs (spin-polarised): from 11 s (16 atoms, 70 k-points, 5 steps) to 12 min (48 atoms, 8 k-points, cell with vacuum, 11 steps) on 16 vCPUs, summing to 29 min.", "r²SCAN+U single point, 3 runs (16 atoms, spin-polarised): from 29 s (70 k-points) to 39 s (90 k-points) on 4 vCPUs (Intel Xeon), summing to 99 s.", "r²SCAN+U single point, 11 runs (spin-polarised): from 14 s (48 atoms, 6 k-points, cell with vacuum) to 5.1 min (96 atoms, 15 k-points, cell with vacuum) on 16 vCPUs, summing to 15 min.", "r²SCAN+U single point with band energies, 3 runs (spin-polarised, cell with vacuum): from 6.1 min (80 atoms, 10 k-points, bands at 22 k-points) to 12 min (96 atoms, 15 k-points, bands at 29 k-points) on 16 vCPUs (Intel Xeon), summing to 25 min.", "r²SCAN+U single point with band energies (16 atoms, 49 k-points, bands at 1 k-point, spin-polarised): 11 s on 4 vCPUs (Intel Xeon).", "HSE06 single point with band energies (16 atoms, 49 k-points, bands at 3 k-points, spin-polarised): 26 s on 16 vCPUs (AMD EPYC).", "HSE06 single point, with its SCF unconverged, 2 runs (6 k-points, spin-polarised, cell with vacuum): 6.7 min (48 atoms) and 8.4 min (64 atoms) on 16 vCPUs.", "HSE06 single point, 2 runs (48 atoms, 6 k-points, spin-polarised, cell with vacuum): 66 to 82 min each on 16 vCPUs (Intel Xeon).", "r²SCAN+U single point, with its SCF unconverged, 2 runs (spin-polarised, cell with vacuum): 15 min (48 atoms, 25 k-points) and 76 min (80 atoms, 15 k-points) on 16 vCPUs (Intel Xeon).", "r²SCAN+U single point, with its SCF unconverged (48 atoms, 144 k-points, spin-polarised, cell with vacuum): 32 min on 32 vCPUs (Intel Xeon).", "r²SCAN+U single point (48 atoms, 25 k-points, spin-polarised, cell with vacuum): 60 min on 16 vCPUs (AMD EPYC).", "r²SCAN+U single point (48 atoms, 144 k-points, spin-polarised, cell with vacuum): 3.5 h on 32 vCPUs (Intel Xeon).", "HSE06 single point, unfinished (64 atoms, 6 k-points, spin-polarised, cell with vacuum): 6.7 h on 16 vCPUs (Intel Xeon).", "r²SCAN+U single point, unfinished (80 atoms, 15 k-points, spin-polarised, cell with vacuum): 5.0 h on 32 vCPUs (Intel Xeon).", "Together these used 503 vCPU-hours.", "These runs were for 5 cuts of its faces together."]}}